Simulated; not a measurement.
{"material": "amorphous SiO₂/largely crystalline HfO₂ with an oxide layer of 75% Zr and 25% Al", "family": "dipole layers between amorphous silica and largely crystalline hafnia", "design": {"dopant": "Zr", "codopant": "Al", "share": 25}, "added_cations_1e14_per_cm2": {"Al": 1.81, "Zr": 5.44}, "method": "Learned potentials made this structure. NEP89 quenched the two films, and PET-MAD relaxed them, and then, with every mass set to 25 u, melted the middle of the stack at 5000 K, held it at 3200 K for 4.5 ps, cooled it to 1400 K in 9 ps and then to 100 K, and relaxed it. r²SCAN at 500 eV (PAW, Γ point, dipole correction) then relaxed it for up to 12 steps, towards 0.12 eV/Å. Atoms tagged 0 stayed where the potentials put them, and those tagged 2 moved as one body. The undoped stacks' and crystalline oxides' values were calculated beforehand in the DFT code, with the same PAW files. A threshold shift is the vacuum step of a blank, which is the same stack with a layer of HfO₂, less this stack's.", "check_against_measurements": "This method missed its check: for six elements, differences between mean shifts were 0.32 V off, where 0.25 was allowed and predicting no change gives 0.44. That supports a large change's direction, and not its size. The other quantities are unchecked. Measured with Al alone, in other stacks: +40 mV for each 10¹⁴/cm² (Suarez-Segovia et al., IEEE Electron Device Letters), and +0.12 V for 0.56 nm of its oxide (Zheng et al., IEEE Transactions on Electron Devices, 2022). No measured shift was compared for Zr.", "limits": "There is no silicon channel, gate metal or fixed charge, and the layer was put at the interface by hand. The potentials have no explicit long-range electrostatics. PET-MAD's energies favour large dipoles more than r²SCAN's do, so it probably exaggerates differences between layers. The slab's free faces can set its gap. The melt's height is fixed by an assumed volume for each oxide, which the added thickness mostly repeats.", "note": "This is one small glass. Its step scatters from glass to glass by 0.6 to 1.2 V, depending on the layer, so only the mean of many is a prediction. A state's shares are as the DFT code divides it among the atoms, and another division would give other shares.", "zero_of_the_shifts": "The blank only adds HfO₂ to HfO₂, which should shift nothing, yet its vacuum step lies 0.26 ± 0.05 V from that of the stack with no layer, for an unknown cause. So the zero of these shifts is unsure by about that much, and those from the blank were mostly more negative than the measured ones. This layer's mean shift is negative from the blank and positive from the stack with no layer, so the calculation doesn't show which way it moves a threshold.", "threshold_shift_of_all_cells_V": {"mean": -0.049, "standard_error": 0.066, "cells": 128, "mean_from_the_stack_with_no_layer": 0.216}, "r2SCAN": {"vacuum_step_hafnia_less_silica_eV": -1.787, "slab_gap_eV": 3.994, "highest_filled_state_shares": {"O": 0.95, "Si": 0.0, "Hf": 0.05, "Zr": 0.0, "Al": 0.0}, "lowest_empty_state_shares": {"O": 0.33, "Si": 0.0, "Hf": 0.11, "Zr": 0.56, "Al": 0.0}, "threshold_shift_V": -0.071, "largest_force_left_eV_per_angstrom": 0.735, "dopants": {"Al": {"effective_coordination_number": 3.93, "oxygen_bond_angstrom": 1.77, "share_of_its_oxygens_on_Si": 0.5, "share_of_its_oxygens_on_Hf": 0.25}, "Zr": {"effective_coordination_number": 4.74, "oxygen_bond_angstrom": 2.042, "share_of_its_oxygens_on_Si": 0.18, "share_of_its_oxygens_on_Hf": 0.64}}, "Si_O_Si_bridges": 43, "oxygens_on_one_Si": 10, "O_O_bonds": 0}, "structure_from_the_learned_potentials": {"cell_angstrom": [10.5, 10.5, 29.0], "elements": "O O Si O Si O O O O O Si Si O O O O O O O Si O O Si O O O O O Si O O O O Si O Si O Si O O Si O O O Si O O O Si O Si Si Si Si Si O O O O O O O O O Si Si Si Si O Si O Si Hf O O O Hf Hf O O O O O O Hf Hf O O O O O O O O O O O O O O O Hf Hf O O Hf Hf O O Hf Hf O O O Hf O O Hf Hf Hf O Hf O O O O O Hf O O Hf Hf O Hf O O O O Hf Hf O O Hf Hf O O O Zr O O O O Zr O O Zr Al O O O O Zr Zr O Al Zr O", "tags": "00010011011110000011101100110101000001010110010010111111110011111000000011221221212122212111122122222211211112222122112211212112221121111212111211111111111111111111111", "positions_angstrom": [[3.497, 2.172, 6.251], [4.709, 10.22, 8.578], [0.591, 2.062, 8.613], [7.461, 2.583, 9.276], [2.102, 1.363, 6.261], [1.678, 7.81, 5.153], [0.809, 2.088, 10.223], [2.997, 3.532, 10.427], [9.574, 1.588, 8.269], [8.656, 0.573, 10.511], [6.91, 4.017, 9.724], [9.318, 5.287, 11.459], [5.618, 3.919, 10.659], [1.025, 2.388, 5.596], [9.637, 4.157, 6.344], [4.038, 8.484, 5.805], [7.383, 0.137, 8.22], [5.687, 0.768, 6.411], [4.786, 8.279, 10.633], [4.153, 4.455, 11.092], [10.218, 6.001, 10.3], [10.448, 8.305, 8.886], [4.549, 1.015, 9.564], [8.042, 4.695, 10.675], [1.365, 6.654, 7.534], [8.922, 6.267, 7.964], [8.301, 7.703, 10.175], [2.32, 7.838, 9.807], [2.509, 8.99, 5.911], [9.199, 9.231, 12.25], [2.26, 10.498, 5.386], [5.611, 1.058, 10.8], [4.19, 7.248, 8.182], [8.236, 1.189, 9.088], [9.948, 6.637, 5.618], [6.011, 10.142, 7.552], [7.526, 5.428, 5.924], [3.85, 7.314, 9.759], [5.747, 3.474, 6.326], [4.87, 9.854, 12.681], [4.978, 2.168, 6.865], [10.021, 4.249, 12.453], [2.227, 2.231, 12.593], [4.911, 2.234, 8.509], [9.001, 5.64, 6.473], [4.779, 7.227, 13.191], [5.216, 6.1, 6.286], [1.629, 1.094, 7.81], [2.256, 2.2, 10.967], [0.963, 3.523, 7.973], [5.238, 8.364, 12.178], [9.477, 7.052, 9.263], [9.241, 0.555, 16.85], [5.698, 0.71, 12.389], [8.324, 7.96, 11.78], [3.95, 5.889, 10.436], [4.035, 4.376, 12.68], [3.12, 0.974, 10.307], [6.573, 4.87, 8.379], [2.074, 9.091, 7.464], [7.268, 0.59, 12.737], [6.844, 8.266, 12.228], [9.758, 1.24, 12.904], [5.029, 1.763, 13.452], [8.744, 0.304, 12.102], [6.244, 4.941, 6.772], [4.938, 7.596, 6.814], [1.471, 7.997, 8.459], [6.199, 8.6, 7.086], [1.042, 6.544, 5.935], [1.518, 5.007, 5.651], [0.704, 3.779, 6.371], [9.613, 5.823, 19.161], [4.629, 2.527, 19.786], [6.282, 6.472, 22.032], [9.782, 3.949, 21.842], [6.021, 3.996, 19.736], [8.032, 5.357, 22.324], [8.028, 9.236, 23.778], [7.852, 5.323, 20.148], [6.282, 3.948, 21.84], [6.262, 6.954, 18.105], [2.782, 6.472, 22.033], [3.129, 5.745, 15.807], [4.532, 5.358, 22.324], [1.03, 0.109, 22.31], [8.035, 6.797, 23.844], [8.379, 0.194, 20.224], [9.781, 1.229, 22.024], [8.716, 7.71, 19.478], [5.332, 1.329, 17.524], [6.412, 9.454, 18.704], [4.489, 7.927, 20.218], [4.529, 9.237, 23.781], [4.532, 6.796, 23.847], [0.848, 5.371, 20.205], [6.279, 9.2, 21.828], [4.53, 3.983, 23.793], [9.782, 6.475, 22.022], [4.53, 1.541, 23.838], [9.782, 9.203, 21.826], [6.283, 7.947, 23.414], [2.378, 3.88, 16.488], [4.313, 0.113, 20.229], [2.782, 9.198, 21.827], [6.37, 7.786, 19.872], [9.938, 9.3, 19.656], [1.185, 10.404, 20.276], [8.142, 1.741, 16.827], [1.031, 5.357, 22.323], [9.782, 7.945, 23.409], [1.032, 3.983, 23.795], [1.031, 1.541, 23.84], [4.566, 5.337, 20.241], [2.782, 7.946, 23.415], [2.781, 1.224, 22.022], [9.463, 3.711, 18.603], [2.809, 8.895, 19.684], [9.782, 2.691, 23.422], [6.281, 2.69, 23.42], [10.062, 0.632, 18.333], [4.864, 1.129, 15.619], [8.03, 3.983, 23.796], [7.376, 2.444, 19.593], [2.78, 3.948, 21.839], [5.062, 7.688, 15.972], [8.852, 5.775, 17.138], [4.53, 0.108, 22.308], [1.027, 6.796, 23.844], [6.281, 1.224, 22.026], [1.694, 0.305, 16.63], [2.727, 1.591, 19.553], [8.031, 1.541, 23.842], [2.668, 5.673, 19.34], [7.487, 7.553, 14.995], [3.801, 2.994, 15.293], [1.166, 5.457, 17.657], [1.03, 9.236, 23.78], [9.607, 2.086, 19.858], [8.031, 0.111, 22.309], [10.403, 0.955, 15.78], [2.175, 2.191, 17.617], [6.014, 0.896, 19.284], [2.781, 2.69, 23.418], [8.647, 9.565, 16.873], [3.648, 4.509, 18.041], [1.136, 3.459, 15.019], [4.994, 5.815, 16.917], [3.09, 7.248, 18.204], [8.825, 6.534, 12.496], [6.089, 5.358, 15.31], [0.958, 7.952, 19.543], [8.126, 3.73, 17.068], [6.161, 10.17, 15.498], [1.012, 2.456, 20.08], [10.176, 2.892, 13.908], [5.799, 6.926, 14.548], [2.769, 10.38, 18.327], [3.175, 0.243, 15.41], [6.339, 4.27, 17.748], [0.208, 6.7, 15.127], [8.906, 6.12, 15.112], [1.707, 7.03, 16.458], [1.186, 8.921, 16.702], [3.617, 2.937, 13.515], [6.746, 8.756, 16.676], [8.793, 3.99, 15.072]]}, "structure_after_r2SCAN": {"cell_angstrom": [10.5, 10.5, 29.0], "elements": "O O Si O Si O O O O O Si Si O O O O O O O Si O O Si O O O O O Si O O O O Si O Si O Si O O Si O O O Si O O O Si O Si Si Si Si Si O O O O O O O O O Si Si Si Si O Si O Si Hf O O O Hf Hf O O O O O O Hf Hf O O O O O O O O O O O O O O O Hf Hf O O Hf Hf O O Hf Hf O O O Hf O O Hf Hf Hf O Hf O O O O O Hf O O Hf Hf O Hf O O O O Hf Hf O O Hf Hf O O O Zr O O O O Zr O O Zr Al O O O O Zr Zr O Al Zr O", "tags": "00010011011110000011101100110101000001010110010010111111110011111000000011221221212122212111122122222211211112222122112211212112221121111212111211111111111111111111111", "positions_angstrom": [[3.497, 2.172, 6.251], [4.709, 10.22, 8.578], [0.591, 2.062, 8.613], [7.45, 2.568, 9.275], [2.102, 1.363, 6.261], [1.678, 7.81, 5.153], [0.823, 2.118, 10.218], [2.991, 3.616, 10.392], [9.574, 1.588, 8.269], [8.614, 0.528, 10.499], [6.884, 3.996, 9.708], [9.261, 5.286, 11.442], [5.61, 3.889, 10.667], [1.025, 2.388, 5.596], [9.637, 4.157, 6.344], [4.038, 8.484, 5.805], [7.383, 0.137, 8.22], [5.687, 0.768, 6.411], [4.71, 8.448, 10.526], [4.166, 4.496, 11.083], [10.182, 6.041, 10.333], [10.448, 8.305, 8.886], [4.562, 1.018, 9.558], [8.022, 4.68, 10.626], [1.365, 6.654, 7.534], [8.922, 6.267, 7.964], [8.235, 7.704, 10.117], [2.295, 7.788, 9.809], [2.509, 8.99, 5.911], [9.093, 9.156, 12.23], [2.26, 10.498, 5.386], [5.611, 1.083, 10.809], [4.19, 7.248, 8.182], [8.236, 1.189, 9.088], [9.948, 6.637, 5.618], [6.011, 10.142, 7.552], [7.526, 5.428, 5.924], [3.846, 7.347, 9.745], [5.747, 3.474, 6.326], [4.844, 9.923, 12.676], [4.978, 2.168, 6.865], [9.945, 4.226, 12.421], [2.354, 2.228, 12.53], [4.911, 2.234, 8.509], [9.001, 5.64, 6.473], [4.541, 7.303, 12.99], [5.216, 6.1, 6.286], [1.629, 1.094, 7.81], [2.288, 2.253, 10.925], [0.963, 3.523, 7.973], [5.119, 8.456, 12.076], [9.462, 7.066, 9.257], [8.459, 0.401, 16.832], [5.692, 0.765, 12.402], [8.201, 7.916, 11.725], [4.09, 5.957, 10.456], [4.038, 4.416, 12.67], [3.121, 1.017, 10.253], [6.573, 4.87, 8.379], [2.074, 9.091, 7.464], [7.261, 0.6, 12.76], [6.715, 8.217, 12.158], [9.785, 1.134, 12.82], [5.067, 1.811, 13.492], [8.697, 0.229, 12.075], [6.244, 4.941, 6.772], [4.938, 7.596, 6.814], [1.471, 7.997, 8.459], [6.199, 8.6, 7.086], [1.042, 6.544, 5.935], [1.518, 5.007, 5.651], [0.704, 3.779, 6.371], [8.683, 5.891, 19.084], [3.684, 2.193, 19.715], [5.212, 6.096, 21.824], [8.712, 3.573, 21.634], [5.058, 3.688, 19.346], [6.962, 4.981, 22.116], [6.957, 8.86, 23.57], [6.76, 5.103, 19.978], [5.212, 3.572, 21.633], [5.249, 6.398, 17.95], [1.711, 6.095, 21.826], [2.654, 5.496, 15.461], [3.461, 4.982, 22.116], [-0.04, -0.267, 22.102], [6.965, 6.421, 23.636], [7.059, -0.254, 20.053], [8.711, 0.852, 21.816], [7.403, 7.522, 19.364], [4.731, 1.134, 17.573], [5.215, 8.996, 18.582], [3.175, 7.384, 19.93], [3.459, 8.861, 23.574], [3.461, 6.42, 23.64], [0.055, 5.267, 19.945], [5.208, 8.824, 21.621], [3.46, 3.607, 23.586], [8.712, 6.098, 21.814], [3.459, 1.165, 23.631], [8.712, 8.827, 21.619], [5.212, 7.57, 23.207], [1.93, 3.641, 16.374], [3.211, -0.284, 20.011], [1.711, 8.822, 21.62], [5.195, 7.198, 19.716], [8.69, 9.146, 19.326], [0.031, 9.941, 20.065], [7.35, 1.521, 16.403], [-0.04, 4.981, 22.115], [8.712, 7.569, 23.202], [-0.038, 3.607, 23.587], [-0.039, 1.164, 23.633], [3.706, 5.034, 20.09], [1.711, 7.57, 23.207], [1.71, 0.848, 21.815], [8.67, 3.686, 18.561], [1.64, 8.674, 19.445], [8.711, 2.314, 23.214], [5.211, 2.314, 23.213], [8.911, 0.732, 18.391], [4.696, 1.106, 15.649], [6.96, 3.607, 23.589], [6.474, 2.188, 19.539], [1.709, 3.571, 21.631], [4.594, 7.295, 15.732], [8.155, 5.692, 17.047], [3.459, -0.268, 22.101], [-0.044, 6.42, 23.637], [5.211, 0.848, 21.818], [1.219, 0.172, 16.208], [1.83, 1.35, 19.393], [6.961, 1.165, 23.635], [1.941, 5.549, 19.055], [7.095, 7.59, 14.939], [3.771, 3.164, 15.3], [0.808, 5.053, 17.307], [-0.04, 8.86, 23.573], [8.69, 2.162, 19.841], [6.961, -0.265, 22.101], [9.731, 0.606, 15.853], [1.59, 2.038, 17.511], [5.113, 0.488, 19.359], [1.711, 2.314, 23.211], [7.96, 9.359, 17.208], [3.28, 4.35, 17.839], [0.931, 2.711, 14.903], [4.552, 5.288, 16.338], [1.841, 7.228, 17.948], [8.63, 6.483, 12.454], [6.055, 5.269, 14.884], [-0.536, 7.637, 18.952], [7.62, 3.496, 16.881], [5.608, 9.879, 15.632], [0.11, 2.15, 19.986], [9.849, 2.812, 13.815], [5.539, 6.891, 14.313], [1.658, 10.144, 18.082], [2.908, 0.548, 15.28], [5.782, 3.845, 17.364], [-0.367, 6.383, 14.988], [8.277, 5.972, 15.018], [1.256, 6.859, 16.01], [1.08, 8.794, 15.793], [3.648, 2.962, 13.504], [6.013, 8.404, 16.775], [8.48, 3.812, 15.011]]}, "run_times": ["melt and quench of 2 cells with the learned potential PET-MAD, 64 runs (167 atoms): 2,811 to 7,148 s each on 4 vCPUs (AMD EPYC, Intel Xeon).", "r²SCAN relaxation, 128 runs (167 atoms): 130 to 963 s each on 16 vCPUs (AMD EPYC, Intel Xeon).", "HSE06 single point, 4 runs (167 atoms): 444 to 1,041 s each on 16 vCPUs (AMD EPYC, Intel Xeon)."]}